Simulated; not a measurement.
{"film": "amorphous In–Ga oxide (In:Ga = 1:5)", "defect": "none", "method": "Plane-wave PAW DFT in VASP 6.6.1, with the potentials In_d, Ga_d_GW, Zn, O and H, at 450 eV, in a periodic amorphous cell of about 72 metal atoms, made self-consistent at the one k-point (¼, ¼, ¼). Each run begins with a rough one in PBEsol, which in a charged cell gives a BRMIX warning, as it starts from neutral atoms. Every run is a single point at a structure that r²SCAN relaxed in our DFT code, in a cell that a learned potential had quenched. r²SCAN and LAK are meta-GGAs, and HSE06 is a screened hybrid. A quadrupole coupling, as NMR sees it, is C_Q = eQV_zz/h, where V_zz is the largest principal value in size of the electric field gradient at the nucleus, with the atoms at rest and no spin. η is that tensor's asymmetry, from 0 to 1, and near 1 the sign of C_Q means little. Q is 2.85783 for ²H, −25.58 for ¹⁷O, 772 for ¹¹⁵In, 107 for ⁷¹Ga and 122 for ⁶⁷Zn, in mb (Pyykkö, Mol. Phys. 116, 1328, 2018), the last good to 8%. The cores are frozen, so their polarisation is left out. Semicore r²SCAN frees the s and p shells under the metals' d shells, with their _sv_GW potentials at 520 eV. In, Ga and Zn count as bonded to O within 2.65, 2.35 and 2.5 Å, and to H within 2.45, 2.2 and 2.25, and H to O within 1.3.", "film's_making": "The film is modelled by 8 cubic, periodic and stoichiometric cells of 180 atoms, with no surface and no hydrogen of their own. A learned potential cooled each from a melt, at 10 K/ps from 1,900 to 700 K, at no pressure. r²SCAN relaxed the cells to zero pressure, though a cube keeps a shear stress of about 1 GPa, and aged them: it put a vacancy (neutral, and +2) or a proton at each O, or a hydride beside each metal atom, relaxed, undid that and relaxed again, and kept any form that was over 0.04 eV lower with no O–O or metal–metal bond. A wider search can still find lower ones. A sputtered or ALD film isn't made so, and its structure may differ.", "known_errors": "Against PySCF's r²SCAN with all electrons in 11 small molecules, the gradients at In, Ga and Zn were on average 10 to 12% too small with the usual potentials, and 2 to 4% with semicore ones, which free the next s and p shells. With either they were about 4% too small at O, and 3% too large at H. In four cells of amorphous InGaZnO₄, semicore potentials raised In's by 10%, Ga's by 9% and Zn's by 4%. No value here is corrected for that. In five defects' cells with the usual potentials, a cutoff of 600 eV or four k-points moved an element's in r²SCAN by under 1% on average. No larger cell was tried, and no second code has repeated a film.", "lab_check": "Against seven measured couplings of Zn, Ga and O in crystalline oxides and hydroxides, r²SCAN's median miss was 20%, which misses our bar of 15%, LAK's 20% and HSE06's 18%. r²SCAN's were 20 to 26% too small at three Ga, 43% at the one Zn, and up to 17% too large at three O. With semicore potentials, which we tried afterwards, its median miss was 18%. We found none at In or H, or in a film.", "series": "Quadrupole couplings: perfect cells of amorphous In–Ga oxide (In:Ga = 1:5)", "cell": {"name": "cell 4", "atoms": "In12 Ga60 O108", "side_Å": 13.06, "film's_density_g/cm³": 5.5}, "¹¹⁵In": {"columns": "the atom (and its neighbours), its shortest and longest bonds in Å, C_Q in MHz in r²SCAN, LAK, HSE06 and semicore r²SCAN, and η in r²SCAN", "rows": ["0 (6 O) 2.04 2.46 -277 -274 -294 -290 0.37", "1 (6 O) 2.06 2.39 -202 -200 -211 -213 0.93", "2 (6 O) 2.16 2.25 -120 -117 -127 -134 0.49", "3 (5 O) 2.05 2.26 -161 -161 -169 -170 0.67", "4 (5 O) 2.06 2.41 137 136 145 148 0.71", "5 (6 O) 2.11 2.32 -218 -215 -230 -236 0.53", "6 (6 O) 2.11 2.35 177 176 185 200 0.41", "7 (6 O) 2.07 2.33 191 189 199 207 0.94", "8 (5 O) 2.10 2.40 208 204 217 240 0.87", "9 (5 O) 2.10 2.20 150 148 158 163 0.92", "10 (6 O) 2.08 2.23 156 154 163 158 0.76", "11 (6 O) 2.08 2.36 -139 -138 -146 -154 0.49"], "mean_size_of_C_Q_MHz": {"all": {"r²SCAN": 178, "LAK": 176, "HSE06": 187, "semicore r²SCAN": 193}, "the 4 with 5 O": {"r²SCAN": 164, "LAK": 162, "HSE06": 172, "semicore r²SCAN": 180}, "the 8 with 6 O": {"r²SCAN": 185, "LAK": 183, "HSE06": 194, "semicore r²SCAN": 199}}}, "⁷¹Ga": {"columns": "the atom (and its neighbours), its shortest and longest bonds in Å, C_Q in MHz in r²SCAN, LAK, HSE06 and semicore r²SCAN, and η in r²SCAN", "rows": ["12 (5 O) 1.93 1.95 22.5 22.6 23.2 24.6 0.22", "13 (4 O) 1.81 1.88 22.9 23.0 23.4 24.4 0.49", "14 (4 O) 1.80 1.85 5.2 5.2 5.4 5.2 0.76", "15 (4 O) 1.81 1.89 18.4 18.6 19.0 20.1 0.82", "16 (4 O) 1.80 1.88 25.0 25.0 25.7 26.8 0.35", "17 (4 O) 1.83 1.91 -18.4 -18.3 -19.2 -20.1 0.62", "18 (4 O) 1.82 1.94 17.1 17.2 17.8 19.1 0.77", "19 (4 O) 1.82 1.86 27.5 27.5 28.5 29.5 0.37", "20 (4 O) 1.82 1.87 -12.3 -12.4 -12.8 -13.3 0.92", "21 (5 O) 1.90 2.14 27.0 27.2 27.6 29.2 0.43", "22 (5 O) 1.88 2.11 -11.5 -11.6 -11.8 -12.3 0.56", "23 (5 O) 1.88 2.06 -9.0 -9.0 -9.4 9.9 0.99", "24 (4 O) 1.82 1.92 24.6 24.6 25.5 27.1 0.68", "25 (4 O) 1.81 1.91 -22.0 -22.0 -22.9 -24.3 0.83", "26 (4 O) 1.80 1.86 -20.1 -20.1 -21.1 -22.3 0.38", "27 (5 O) 1.88 1.95 -7.9 -7.9 -8.2 -7.9 0.83", "28 (5 O) 1.89 1.98 26.0 26.4 26.6 28.4 0.55", "29 (4 O) 1.84 1.87 -20.7 -20.6 -21.5 -23.5 0.89", "30 (4 O) 1.82 1.89 -11.7 -11.5 -12.0 -13.3 0.14", "31 (5 O) 1.88 2.05 -18.2 -18.4 -19.0 -20.0 0.18", "32 (4 O) 1.82 1.87 16.3 16.3 16.9 18.0 0.71", "33 (4 O) 1.79 1.93 20.1 20.4 20.6 21.3 0.96", "34 (4 O) 1.79 1.91 28.1 28.0 29.1 30.2 0.63", "35 (5 O) 1.86 2.17 34.3 34.6 35.4 37.1 0.77", "36 (4 O) 1.82 1.95 26.8 26.9 27.6 29.0 0.62", "37 (5 O) 1.83 2.28 -16.2 -16.4 -17.0 -17.8 0.62", "38 (4 O) 1.82 1.89 13.6 13.5 14.1 14.7 0.95", "39 (4 O) 1.77 1.88 -16.3 -16.2 -17.1 -18.1 0.44", "40 (4 O) 1.82 1.89 14.1 13.9 14.4 15.2 0.49", "41 (5 O) 1.88 2.00 8.5 8.4 8.7 9.5 0.49", "42 (4 O) 1.81 1.89 17.7 17.6 18.4 19.2 0.52", "43 (4 O) 1.87 1.90 -17.0 -17.2 -17.7 -18.9 0.76", "44 (4 O) 1.83 1.92 27.0 27.0 27.9 30.3 0.43", "45 (4 O) 1.80 1.88 14.2 14.2 14.5 14.7 0.79", "46 (5 O) 1.88 2.30 -22.4 -22.8 -23.0 -24.0 0.26", "47 (4 O) 1.82 1.91 22.8 22.9 23.3 24.7 0.92", "48 (4 O) 1.79 1.89 19.0 19.0 19.5 21.0 0.52", "49 (4 O) 1.80 1.91 -16.9 -17.0 -17.8 -18.3 0.74", "50 (4 O) 1.83 1.86 14.7 14.7 15.1 15.8 0.96", "51 (4 O) 1.82 1.89 16.9 16.9 17.5 18.4 0.71", "52 (4 O) 1.80 1.93 33.6 33.6 34.7 36.7 0.55", "53 (4 O) 1.81 1.87 10.1 10.3 10.6 10.4 0.80", "54 (5 O) 1.86 2.09 -13.5 -13.7 -13.9 -14.7 0.74", "55 (5 O) 1.86 2.20 -27.0 -27.6 -27.9 -29.1 0.60", "56 (5 O) 1.87 1.99 9.6 9.6 9.9 10.1 0.62", "57 (5 O) 1.82 2.34 28.4 28.8 29.3 30.1 0.94", "58 (5 O) 1.87 2.18 -18.3 -18.5 -19.0 -20.1 0.48", "59 (5 O) 1.82 2.15 -25.5 -25.6 -26.7 -28.2 0.62", "60 (4 O) 1.79 1.91 20.2 20.4 20.8 22.2 0.61", "61 (5 O) 1.86 2.03 -12.7 -12.8 -13.0 -13.5 0.38", "62 (5 O) 1.89 1.97 19.7 19.9 20.3 20.9 0.56", "63 (4 O) 1.82 1.87 18.8 18.9 19.3 20.9 0.36", "64 (6 O) 1.88 2.10 10.8 10.9 11.2 11.4 0.39", "65 (4 O) 1.81 1.90 16.7 16.7 17.4 17.9 0.81", "66 (5 O) 1.90 1.93 20.1 20.1 20.8 22.1 0.42", "67 (5 O) 1.88 2.02 -7.7 -7.6 -7.9 -7.8 0.68", "68 (5 O) 1.88 2.00 -23.9 -24.0 -24.7 -25.8 0.50", "69 (4 O) 1.85 1.89 -12.2 -12.2 -12.5 12.8 0.97", "70 (4 O) 1.79 2.00 -26.7 -26.5 -28.1 -29.3 0.73", "71 (5 O) 1.84 2.09 12.3 12.4 12.7 12.5 0.55"], "mean_size_of_C_Q_MHz": {"all": {"r²SCAN": 18.6, "LAK": 18.7, "HSE06": 19.3, "semicore r²SCAN": 20.2}, "the 36 with 4 O": {"r²SCAN": 19.0, "LAK": 19.1, "HSE06": 19.7, "semicore r²SCAN": 20.8}, "the 23 with 5 O": {"r²SCAN": 18.4, "LAK": 18.5, "HSE06": 19.0, "semicore r²SCAN": 19.8}}}, "¹⁷O": {"columns": "the atom (and its neighbours), its shortest and longest bonds in Å, C_Q in MHz in r²SCAN, LAK, HSE06 and semicore r²SCAN, and η in r²SCAN", "rows": ["72 (InGa2) 1.89 2.17 3.82 3.54 4.04 3.83 0.15", "73 (Ga3) 1.85 1.89 5.31 4.83 5.59 5.33 0.15", "74 (InGa2) 1.80 2.18 5.31 4.83 5.56 5.31 0.44", "75 (InGa2) 1.82 2.38 -4.76 -4.55 -4.89 -4.77 0.88", "76 (Ga3) 1.82 2.00 4.82 4.47 5.04 4.84 0.77", "77 (Ga3) 1.82 1.90 5.01 4.60 5.25 5.04 0.82", "78 (InGa2) 1.83 2.14 3.95 3.65 4.12 3.97 0.68", "79 (Ga2) 1.82 1.82 -6.38 -5.96 -6.63 -6.41 0.76", "80 (InGa2) 1.89 2.18 5.08 4.80 5.27 5.09 0.59", "81 (Ga3) 1.86 1.88 6.67 6.31 6.84 6.70 0.22", "82 (Ga3) 1.83 1.89 6.48 6.08 6.69 6.50 0.40", "83 (In2Ga2) 1.90 2.32 2.23 2.15 2.28 2.23 0.70", "84 (InGa2) 1.88 2.08 4.05 3.70 4.30 4.05 0.03", "85 (Ga3) 1.82 1.88 5.26 4.82 5.50 5.28 0.51", "86 (InGa2) 1.82 2.19 5.78 5.36 6.05 5.79 0.35", "87 (InGa2) 1.88 2.13 -4.15 -4.01 -4.25 -4.16 0.80", "88 (InGa2) 1.84 2.10 4.51 4.14 4.75 4.52 0.42", "89 (InGa3) 1.86 2.39 3.68 3.50 3.78 3.69 0.73", "90 (InGa2) 1.85 2.16 5.90 5.49 6.11 5.90 0.12", "91 (Ga3) 1.86 1.88 6.21 5.82 6.42 6.23 0.21", "92 (Ga3) 1.86 1.89 5.56 5.19 5.78 5.57 0.50", "93 (Ga3) 1.82 2.02 4.36 3.98 4.61 4.37 0.85", "94 (InGa2) 1.80 2.17 -4.60 -4.37 -4.74 -4.61 0.85", "95 (In2Ga2) 1.91 2.41 -1.86 -1.84 -1.86 -1.87 0.96", "96 (In2Ga2) 1.88 2.33 -2.33 -2.25 -2.36 -2.33 0.91", "97 (InGa3) 1.93 2.26 -1.48 -1.40 -1.52 -1.48 0.24", "98 (InGa2) 1.86 2.09 5.14 4.81 5.36 5.15 0.08", "99 (Ga3) 1.88 1.95 3.12 2.86 3.24 3.13 0.69", "100 (Ga3) 1.87 1.88 6.55 6.17 6.74 6.57 0.27", "101 (Ga3) 1.83 1.95 5.43 5.10 5.58 5.44 0.06", "102 (InGa2) 1.82 2.14 6.24 5.87 6.42 6.23 0.35", "103 (InGa2) 1.83 2.12 5.22 4.85 5.44 5.24 0.27", "104 (Ga3) 1.90 2.00 3.53 3.36 3.64 3.54 0.04", "105 (InGa3) 1.84 2.25 2.16 2.05 2.19 2.16 0.38", "106 (Ga4) 1.86 2.30 -3.13 -2.95 -3.26 -3.14 0.63", "107 (InGa2) 1.81 2.09 6.43 6.01 6.65 6.43 0.27", "108 (Ga3) 1.84 1.91 5.93 5.64 6.10 5.94 0.35", "109 (InGa2) 1.86 2.07 5.62 5.37 5.75 5.64 0.48", "110 (Ga3) 1.88 2.18 4.16 3.95 4.23 4.17 0.81", "111 (InGa2) 1.83 2.21 -4.34 -4.04 -4.51 -4.36 0.80", "112 (Ga3) 1.86 2.09 7.03 6.68 7.17 7.05 0.18", "113 (InGa2) 1.82 2.13 4.99 4.68 5.16 5.00 0.84", "114 (InGa2) 1.82 2.14 4.45 4.08 4.67 4.46 0.40", "115 (In2Ga) 1.81 2.17 4.97 4.58 5.21 4.97 0.52", "116 (Ga3) 1.81 1.99 5.49 5.13 5.71 5.50 0.91", "117 (Ga3) 1.88 1.92 5.45 5.05 5.65 5.46 0.56", "118 (Ga3) 1.85 1.89 6.67 6.33 6.83 6.68 0.22", "119 (InGa2) 1.81 2.13 4.73 4.42 4.92 4.75 0.81", "120 (Ga3) 1.82 1.90 3.89 3.53 4.13 3.91 0.57", "121 (Ga3) 1.82 1.94 4.25 3.97 4.44 4.27 0.57", "122 (In2Ga) 1.84 2.06 5.06 4.63 5.34 5.05 0.28", "123 (Ga3) 1.85 1.91 5.31 5.01 5.48 5.33 0.33", "124 (Ga3) 1.83 2.17 4.77 4.41 4.96 4.78 0.82", "125 (InGa2) 1.79 2.16 5.11 4.74 5.35 5.12 0.71", "126 (Ga3) 1.87 1.99 3.36 3.16 3.45 3.36 0.86", "127 (Ga3) 1.84 2.15 5.55 5.18 5.78 5.57 0.47", "128 (In2Ga2) 1.91 2.36 -1.61 -1.56 -1.65 -1.62 0.90", "129 (InGa2) 1.90 2.26 1.80 1.64 1.92 1.80 0.63", "130 (Ga2) 1.77 1.79 5.10 4.80 5.25 5.12 0.65", "131 (Ga3) 1.85 1.93 6.88 6.53 7.06 6.90 0.22", "132 (InGa2) 1.84 2.07 4.62 4.39 4.78 4.63 0.63", "133 (Ga3) 1.80 2.10 4.84 4.53 4.99 4.86 0.97", "134 (InGa2) 1.87 2.12 -3.39 -3.35 -3.42 -3.41 0.90", "135 (InGa2) 1.86 2.08 5.21 4.78 5.45 5.21 0.61", "136 (Ga3) 1.83 2.02 5.73 5.39 5.90 5.75 0.47", "137 (InGa2) 1.81 2.05 6.06 5.74 6.22 6.07 0.64", "138 (InGa3) 1.89 2.20 3.60 3.50 3.64 3.60 0.62", "139 (InGa2) 1.83 2.16 3.52 -3.27 3.74 3.54 0.98", "140 (Ga4) 1.89 2.28 -3.31 -3.17 -3.43 -3.32 0.85", "141 (InGa2) 1.84 2.19 6.42 6.09 6.58 6.44 0.33", "142 (InGa2) 1.86 2.11 4.88 4.46 5.12 4.89 0.24", "143 (Ga3) 1.95 2.00 3.96 3.73 4.10 3.96 0.43", "144 (In2Ga) 1.84 2.18 5.71 5.21 6.01 5.72 0.28", "145 (Ga3) 1.85 1.87 4.98 4.63 5.21 5.01 0.22", "146 (Ga3) 1.86 1.88 5.40 5.04 5.56 5.41 0.18", "147 (InGa2) 1.85 2.14 4.29 -3.97 4.54 4.30 0.95", "148 (InGa2) 1.79 2.12 5.28 4.98 5.47 5.29 0.41", "149 (InGa2) 1.85 2.25 3.62 3.51 3.66 3.63 0.52", "150 (InGa2) 1.97 2.10 5.01 4.62 5.25 5.02 0.23", "151 (InGa2) 1.84 2.40 5.07 4.79 5.20 5.09 0.28", "152 (Ga3) 1.88 1.96 6.78 6.42 6.96 6.79 0.04", "153 (InGa2) 1.86 2.11 4.06 3.84 4.25 4.07 0.52", "154 (Ga3) 1.83 2.09 5.50 5.16 5.66 5.52 0.90", "155 (Ga3) 1.81 1.95 4.75 4.56 4.84 4.77 0.60", "156 (Ga3) 1.81 1.93 4.25 3.88 4.48 4.27 0.62", "157 (In2Ga2) 1.96 2.35 3.35 3.20 3.40 3.35 0.53", "158 (InGa) 1.79 2.06 5.54 5.16 5.79 5.55 0.29", "159 (Ga3) 1.83 1.91 5.06 4.77 5.22 5.09 0.18", "160 (Ga3) 1.89 1.90 4.71 4.51 4.84 4.73 0.39", "161 (InGa2) 1.83 2.10 5.72 5.32 5.92 5.72 0.33", "162 (Ga3) 1.89 1.94 4.89 4.62 5.06 4.91 0.46", "163 (InGa2) 1.80 2.23 5.08 4.72 5.29 5.09 0.63", "164 (InGa2) 1.81 2.12 5.81 5.44 6.01 5.81 0.37", "165 (Ga3) 1.82 1.97 4.67 4.31 4.85 4.68 0.22", "166 (Ga3) 1.83 1.90 5.90 5.47 6.13 5.92 0.35", "167 (InGa2) 1.82 2.15 6.10 5.62 6.34 6.12 0.31", "168 (Ga3) 1.82 1.88 4.25 3.92 4.44 4.27 0.18", "169 (Ga3) 1.83 1.87 5.57 5.11 5.82 5.58 0.21", "170 (InGa2) 1.89 2.10 6.13 5.68 6.39 6.13 0.36", "171 (Ga2) 1.79 1.82 -6.74 -6.41 -6.93 -6.76 0.66", "172 (In2Ga2) 1.95 2.25 2.58 2.42 2.71 2.59 0.44", "173 (Ga3) 1.88 1.97 4.89 4.55 5.07 4.90 0.57", "174 (InGa3) 1.89 2.46 -2.16 -2.03 -2.24 -2.16 0.87", "175 (InGa2) 1.80 2.18 5.22 -4.89 5.45 5.23 0.98", "176 (InGa2) 1.84 2.16 5.94 5.57 6.14 5.95 0.35", "177 (InGa2) 1.80 2.18 4.81 4.40 5.06 4.83 0.47", "178 (Ga3) 1.89 2.03 5.74 5.51 5.88 5.76 0.10", "179 (InGa2) 1.84 2.12 5.41 5.05 5.59 5.42 0.18"], "mean_size_of_C_Q_MHz": {"all": {"r²SCAN": 4.81, "LAK": 4.5, "HSE06": 4.99, "semicore r²SCAN": 4.82}, "the 4 with 2 metals": {"r²SCAN": 5.94, "LAK": 5.58, "HSE06": 6.15, "semicore r²SCAN": 5.96}, "the 91 with 3 metals": {"r²SCAN": 5.08, "LAK": 4.75, "HSE06": 5.27, "semicore r²SCAN": 5.09}, "the 13 with 4 metals": {"r²SCAN": 2.58, "LAK": 2.46, "HSE06": 2.64, "semicore r²SCAN": 2.58}}}, "run_times": ["r²SCAN ground state, with core levels and field gradients, in VASP (180 atoms): 686 s on 16 vCPUs (Intel Xeon).", "LAK ground state, with core levels and field gradients, in VASP (180 atoms): 755 s on 16 vCPUs (Intel Xeon).", "HSE06 ground state, with core levels and field gradients, in VASP (180 atoms): 4,789 s on 16 vCPUs (Intel Xeon).", "semicore r²SCAN ground state, with core levels and field gradients, in VASP (180 atoms): 3,392 s on 16 vCPUs (AMD EPYC)."]}